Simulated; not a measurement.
{"formula": "La4GeTeS2", "space_group": "P2/m", "property": "orbital make-up of the electronic states", "method": {"name": "r²SCAN+rVV10, with Löwdin's projections of the states", "program": "our DFT code", "known_error": "In our tests on 61 crystals, our DFT code and VASP agreed within 0.05 eV on a centre and 1 point on a share nine times in ten, but another choice of orbitals often changes a share by 10 to 60% of itself, and typically moves a centre by 0.1 eV, or by 0.3 for an early metal's d and 0.7 for a metal's p."}, "notes": ["Our DFT code projects the states on free atoms' orbitals, made orthogonal by Löwdin's method, and our own script averages over energy, so counts and shares are approximate.", "A shell's centre is the mean energy of the middle 80% of its filled states, over all its element's atoms, and its marks are the means around their 10% and 90% points. Its count includes its share of the bonds, so a formally empty shell has one too.", "Energies are from the Fermi level, and states are counted down to −12 eV, or −17 for La 5d, Ge 4s, Ge 4p, Te 5s, Te 5p and S 3p. A shell may have gaps between its marks, so its centre is a mean and needn't be a level. Weight in a distant band can pull a mark far out, and the centre too.", "Densities of states are of both spins, and are converged to about 5%, except beside narrow peaks and in dips. Those at the Fermi level are averaged over about 0.1 eV, so beside a steep edge they take in its tail.", "The rest of the states lies in shells that aren't named, such as most elements' outer s, or in no orbital, as between the atoms. Most metals' empty p shells aren't projected on, so their neighbours' counts and shares take in part of that weight.", "The d shell of La is wide enough to take in part of the neighbours' states, so its weight in the filled states and at the Fermi level can be too high.", "The f shell of La is empty in the free atom, so its count is mixed in from other states, and its weight in the filled states and at the Fermi level depends much on the projection.", "These states are calculated without spin–orbit coupling, which would split Te 5p."], "values": {"filled_shells": {"La 5d": {"electrons_per_atom": 2.0, "centre_eV": null, "lower_mark_eV": null, "upper_mark_eV": -0.4}, "La 4f": {"electrons_per_atom": 0.2, "centre_eV": -2.15, "lower_mark_eV": -4.8, "upper_mark_eV": -0.2}, "Ge 4s": {"electrons_per_atom": 1.3, "centre_eV": -7.63, "lower_mark_eV": -7.7, "upper_mark_eV": -7.0}, "Ge 4p": {"electrons_per_atom": 3.0, "centre_eV": -1.38, "lower_mark_eV": -1.9, "upper_mark_eV": -0.9}, "Te 5s": {"electrons_per_atom": 1.5, "centre_eV": -11.95, "lower_mark_eV": -12.0, "upper_mark_eV": -11.9}, "Te 5p": {"electrons_per_atom": 4.3, "centre_eV": -3.67, "lower_mark_eV": -4.8, "upper_mark_eV": -3.1}, "S 3p": {"electrons_per_atom": 4.6, "centre_eV": -4.37, "lower_mark_eV": -5.0, "upper_mark_eV": -3.5}}, "states_at_the_fermi_level_per_eV_per_atom": 0.39, "mean_states_per_eV_per_atom_in_ranges_from_the_fermi_level": {"−1.5 to 0 eV": 0.51, "−0.3 to 0 eV": 0.39, "0 to 0.3 eV": 0.41, "0 to 1.5 eV": 0.75}, "shares_at_the_fermi_level_percent": {"La 5d": 71, "La 4f": 13, "Ge 4p": 5, "S 3p": 3, "Te 5p": 2, "the rest": 5}, "states_at_the_fermi_level_per_eV_per_atom_of_its_element": {"La 5d": 0.55, "La 4f": 0.099, "Ge 4s": 0.001, "Ge 4p": 0.17, "Te 5s": 0.001, "Te 5p": 0.064, "S 3p": 0.048}}, "structure": {"cell": {"a": 7.419, "b": 4.331, "c": 7.585, "beta": 109.36}, "sites": [["La", "2m", 0.2686, 0, 0.7708], ["La", "2n", 0.2577, 0.5, 0.2403], ["Ge", "1a", 0, 0, 0], ["Te", "1f", 0, 0.5, 0.5], ["S", "1e", 0.5, 0.5, 0], ["S", "1g", 0.5, 0, 0.5]], "relaxed_in": "r²SCAN+rVV10", "starting_structure": "a calculated one from the Alexandria database"}, "ground_state": {"method": "r²SCAN+rVV10", "program": "our DFT code", "energy_above_hull_meV_per_atom": 46, "magnetic_order": "none"}, "notes_on_the_results": {"notes": ["Part of La 5d lies far down, among the s bands, which pull its lower mark down to −8.3 eV, and can pull its centre too, which comes out at −2.87 eV, so neither is given as a value.", "Within 1.5 eV of the Fermi level the density of states, per eV and atom and averaged over about 0.1 eV, is highest (1.61) at the upper end of that range. Within 1.5 eV of the Fermi level it is lowest (0.16) at −0.75 eV."]}, "run_times": {"this_property": ["Our DFT code, r²SCAN+rVV10 single point with density of states (8 atoms, 200 k-points, 1,350-point k-mesh for the density of states): 41 s on 16 vCPUs (AMD EPYC)."]}}